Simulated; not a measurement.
{"formula": "MgCuAs", "space_group": "P4/nmm", "property": "point defect", "of": {"defect": "Al on Mg's site"}, "method": {"name": "HSE06 supercell at one k-point, with the atoms held where r²SCAN left them after a search in PBEsol, and corrected for its size", "program": "VASP 6.6.1, with our DFT code for the band gap and the permittivities, and pydefect 0.10.1 for the correction"}, "notes": ["Only the nearest neighbours are listed, so longer bonds may be left out.", "A shallow level's depth isn't the hybrid's own, since the model takes its mass and permittivity from the study in r²SCAN.", "The remaining notes are on the crystal's structure and ground state.", "A real form can lie above another if it is made at high pressure or temperature. DFT can also misrank two forms, as r²SCAN puts rutile above anatase, and hcp Co above bcc."], "caution": "Some of these results are doubtful; see the notes after them.", "structure": {"origin_choice": 2, "cell": {"a": 3.961, "c": 6.266}, "sites": [["Mg", "2c", 0.25, 0.25, 0.3209], ["Cu", "2a", 0.75, 0.25, 0], ["As", "2c", 0.25, 0.25, 0.7466]], "relaxed_in": "r²SCAN", "starting_structure": "a calculated one from the Materials Project"}, "values": {"host_band_gap_eV": 0.23, "stable_charges": [1, 0], "further_charges_may_be_stable": true, "transition_levels": [{"charges": "+1/0", "above_valence_band_eV": 0.22, "below_conduction_band_eV": 0.01, "kind": "shallow donor"}]}, "ground_state": {"method": "r²SCAN", "program": "our DFT code", "energy_above_hull_meV_per_atom": 22, "magnetic_order": "none"}, "notes_on_the_results": {"notes": ["Charges from +1 to −1 were calculated, in a supercell of 48 atoms whose images lie 10.1 Å apart. There, at one mean-value k-point, away from Γ, VASP relaxed ten defect structures with PBEsol, and then, with r²SCAN, the best at each charge that the defect held. A relaxation stops, often at its first step in the second functional, once it is predicted to gain under 4 meV more in the first or 8 meV in the second, and that gain is counted. One that runs out of steps may have up to 50 meV left. The size correction (after Kumagai and Oba) uses a static permittivity of 22 to 26 by axis, from our DFT code's perturbation theory with r²SCAN. That functional gives this crystal a direct gap of only 0.12 eV, so the permittivity is a rough one, from a coarse k-mesh that avoids the points of high symmetry.", "VASP then ran HSE06 on two of the defect's structures and on the perfect cell, with the atoms held. Those are the states that were stable in r²SCAN or might become so, and the hybrid hasn't tested any other charge. The valence-band top is the perfect cell's highest level, moved by r²SCAN's step from its k-point to the true top, and the gap of 0.2 eV is HSE06's by our DFT code.", "As the Fermi level rises through the gap, the defect's charge goes from +1 to 0. (+1/0) is shallow: no deeper state of its electron was found, and a hydrogen-like model with a calculated band mass of 0.5 free-electron masses binds it by roughly 0.011 eV. No negative state was found to be stable in the gap.", "Counting from the valence-band top, the study from r²SCAN's energies, in the same gap, has (+1/0) shallow, about 0.011 eV from the conduction-band bottom by a hydrogen-like model.", "At a charge of +1, it has 5 As at 2.65 to 2.75 Å and 4 Cu at 2.76 Å, where Mg had 5 As at 2.67 to 2.83 Å and 4 Cu at 2.82 Å.", "In HSE06 some of the charge is in a band at a charge of 0, so that state is left out.", "At a charge of −1 the extra electrons spread widely from each of the search's usual starting structures that settled in PBEsol, whose conduction band lies too low. So four distorted starting structures were relaxed again at a k-point where that band lies 0.89 eV higher. None gave a settled structure with those electrons localised in the gap. A DX centre isn't ruled out.", "These further numbers aren't settled. A state at a charge of 0 isn't counted, since some of the charge is in a band. If it is counted, then by HSE06's own states, at +1 and 0, (+1/0) lies 0.02 eV below the conduction-band bottom. The energy of so spread an electron depends on the cell. At its one k-point, the perfect crystal's lowest empty level lies 0.47 eV above the conduction-band bottom, and the electron gains up to 0.17 eV by exchange with itself.", "The remaining notes are on the crystal's structure and ground state.", "Another structure of this formula, in space group Pnma, lies 7 meV per atom below the crystal.", "In r²SCAN, a gap as narrow as this crystal's is often half the real one, or less."], "on_the_method": {"known_error": "Twenty donors' levels were 0.13 eV from measured ones on average, but the eight deeper than 0.1 eV were 0.3 off and the worst 1.2."}}, "run_times": {"this_property": ["Our DFT code, r²SCAN single point (6 atoms, 96 k-points): 6 s on 4 vCPUs (AMD EPYC).", "Our DFT code, HSE06 single point with band energies, 2 runs (6 atoms, 245 k-points, bands at 5 k-points): 74 s to 1.7 min each on 16 vCPUs (AMD EPYC).", "Our DFT code, r²SCAN single point with band energies (6 atoms, 216 k-points, bands at 4 k-points): 7 s on 4 vCPUs (AMD EPYC).", "Our DFT code, r²SCAN DFPT permittivity and Born charges with their ground state (6 atoms, 108 k-points): 3.4 min on 4 vCPUs (AMD EPYC).", "Our DFT code, r²SCAN DFPT Γ-point phonons with their ground state (6 atoms, 108 k-points): 4.2 min on 4 vCPUs (AMD EPYC).", "pydefect, finite-size charge corrections, 10 runs: 2 to 3 s each on 4 vCPUs (AMD EPYC), summing to 22 s.", "Its runs, timed or not, include those on the perfect crystal, and the semilocal search for the defect's structures."]}}